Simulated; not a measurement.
{"formula": "Na2SnTeO6", "space_group": "P-31c", "property": "band gap under pressure", "method": {"name": "r²SCAN, from cells of slightly less and more volume with the shape and atoms relaxed, at 0 K", "program": "dft", "known_error": "In our tests of r²SCAN on nine mostly stiff crystals without moments, the gap's dE/d ln V was on average 1.0 eV from the measured one and its dE/dP 7 meV per GPa, though a soft crystal's error per GPa can be many times that."}, "notes": ["The slopes leave out spin–orbit coupling, which can change them.", "The remaining notes are on the crystal's structure and ground state.", "The gap in r²SCAN is typically 20 to 30% too narrow, by our tests."], "structure": {"cell": {"a": 5.331, "c": 10.733}, "sites": [["Na", "4f", "1/3", "2/3", 0.5468], ["Sn", "2c", "1/3", "2/3", 0.25], ["Te", "2a", 0, 0, 0.25], ["O", "12i", 0.0396, 0.3171, 0.1459]], "relaxed_in": "r²SCAN", "starting_structure": "a calculated one from the Materials Cloud three-dimensional crystals database, as copied in the data set Massive Atomic Diversity"}, "values": {"gap_slope_with_pressure_meV_per_GPa": 58.3, "gap_slope_with_log_volume_eV": -3.54, "least_direct_gap_slope_with_log_volume_eV": -3.49, "hydrostatic_bulk_modulus_GPa": 60.8}, "ground_state": {"method": "r²SCAN", "program": "dft", "energy_above_hull_meV_per_atom": 33, "band_gap_eV": 3.21, "band_gap_with_spin_orbit_eV": 3.21, "magnetic_order": "none"}, "notes_on_the_results": {"notes": ["With 2% less and more volume (steps of 0.02 in ln V), and the shape and atoms relaxed, the pressure changes by +1.32 and −1.11 GPa, which is a bulk modulus of 60.8 GPa. Each 1% of volume changes a by 0.16% and c by 0.68%.", "The r²SCAN gap changes by +73 meV when squeezed and by −69 meV when stretched, so dE/d ln V is −3.54 eV and dE/dP is 58.3 meV per GPa.", "The least direct gap changes by +72 meV when squeezed and by −67 meV when stretched, so its dE/d ln V is −3.49 eV and its dE/dP is 57.3 meV per GPa.", "The remaining notes are on the crystal's structure and ground state.", "The crystal lies 33 meV per atom above another structure of this formula, one from our own calculations in space group R3."]}, "run_times": {"this_property": ["r²SCAN relaxation in a fixed cell, 5 runs (20 atoms, 196 k-points): from 7 s (2 steps) to 20 s (5 steps) on 16 vCPUs (AMD EPYC), summing to 55 s.", "r²SCAN single point with band energies, 3 runs (20 atoms, 48 k-points, bands at 32 k-points): 15 to 18 s each on 4 vCPUs (AMD EPYC), summing to 49 s.", "Together these used 18 vCPU-minutes."]}}